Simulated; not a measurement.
{"formula": "HfTi2Ta", "space_group": "P4/mmm", "property": "orbital make-up of the electronic states", "method": {"name": "r²SCAN, with Löwdin's projections of the states", "program": "our DFT code", "known_error": "In our tests on 61 crystals, our DFT code and VASP agreed within 0.05 eV on a centre and 1 point on a share nine times in ten, but another choice of orbitals often changes a share by 10 to 60% of itself, and typically moves a centre by 0.1 eV, or by 0.3 for an early metal's d and 0.7 for a metal's p."}, "notes": ["Our DFT code projects the states on free atoms' orbitals, made orthogonal by Löwdin's method, and our own script averages over energy, so counts and shares are approximate.", "A shell's centre is the mean energy of the middle 80% of its filled states, over all its element's atoms, and its marks are the means around their 10% and 90% points. Its count includes its share of the bonds, so a formally empty shell has one too.", "Energies are from the Fermi level, and states are counted down to −17 eV. A shell may have gaps between its marks, so its centre is a mean and needn't be a level. Weight in a distant band can pull a mark far out, and the centre too.", "Densities of states are of both spins, and are converged to about 5%, except beside narrow peaks and in dips. Those at the Fermi level are averaged over about 0.1 eV, so beside a steep edge they take in its tail.", "The rest of the states lies in shells that aren't named, such as most elements' outer s, or in no orbital, as between the atoms. Most metals' empty p shells aren't projected on, so their neighbours' counts and shares take in part of that weight.", "These states are calculated without spin–orbit coupling, which would split Hf 5d and Ta 5d.", "The remaining notes are on the crystal's structure and ground state.", "r²SCAN can give a metal moments that are too large, or that the real one lacks, and can choose the wrong order."], "values": {"filled_shells": {"Hf 5d": {"electrons_per_atom": 3.1, "centre_eV": -1.36, "lower_mark_eV": -3.0, "upper_mark_eV": -0.3}, "Ti 3d": {"electrons_per_atom": 2.9, "centre_eV": -1.14, "lower_mark_eV": -2.7, "upper_mark_eV": -0.3}, "Ta 5d": {"electrons_per_atom": 4.2, "centre_eV": -1.5, "lower_mark_eV": -3.0, "upper_mark_eV": -0.5}}, "states_at_the_fermi_level_per_eV_per_atom": 0.91, "mean_states_per_eV_per_atom_in_ranges_from_the_fermi_level": {"−1.5 to 0 eV": 1.44, "−0.3 to 0 eV": 1.17, "0 to 0.3 eV": 0.7, "0 to 1.5 eV": 0.96}, "shares_at_the_fermi_level_percent": {"Ti 3d": 46, "Hf 5d": 18, "Ta 5d": 11, "the rest": 24}, "states_at_the_fermi_level_per_eV_per_atom_of_its_element": {"Hf 5d": 0.66, "Ti 3d": 0.84, "Ta 5d": 0.4}}, "structure": {"cell": {"a": 3.368, "c": 6.691}, "sites": [["Hf", "1a", 0, 0, 0], ["Ti", "2h", 0.5, 0.5, 0.2746], ["Ta", "1b", 0, 0, 0.5]], "relaxed_in": "r²SCAN", "starting_structure": "a calculated one from the Alexandria database"}, "ground_state": {"method": "r²SCAN", "program": "our DFT code", "energy_above_hull_meV_per_atom": 69, "magnetic_order": "antiferromagnetic"}, "notes_on_the_results": {"notes": ["Within 1.5 eV of the Fermi level the density of states, per eV and atom and averaged over about 0.1 eV, is highest (1.96) at −0.85 eV. It stays above half of that from −1.23 to −0.03 eV. Within 1.5 eV of the Fermi level it is lowest (0.55) at −1.45 eV."]}, "run_times": {"this_property": ["Our DFT code, r²SCAN single point with density of states (8 atoms, 384 k-points, 1,960-point k-mesh for the density of states, spin-polarised): 47 s on 16 vCPUs (Intel Xeon)."]}}